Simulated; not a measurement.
{"material": "amorphous B₆₇Si₂₄N₉ at 2.292 g/cm³", "family": "covalent amorphous films", "design": {"base": "B", "second": "N", "second_percent": 9, "third": "Si", "third_percent": 24, "fourth": null, "fourth_percent": 0, "packing": 91}, "nominal_atomic_percent": {"B": 67.0, "N": 9.0, "Si": 24.0}, "method": "Learned potentials (NEPs) cooled 6 melts of about 100 atoms (starting temperature 2700 to 3300 K) at 5.9 to 27 K/ps, at the design's density. Of several coolings of each, the amorphous one of lowest energy was annealed by the learned potential PET-MAD. The amorphous ones were 6 from NEP89. r²SCAN+rVV10 then relaxed each glass's atoms at 0 K. Springs hindered gas molecules from forming while it was hot, and where there is Si they also hinder any O from bonding to C or H. The density is an input. So fast a quench leaves far more dangling bonds than a real film has, and the composition may really crystallise or unmix. VASP then calculated the cells in r²SCAN+rVV10 at one k-point, without spin. A cell counts as relaxed if no force is over 0.15 eV/Å. A learned potential proposes how the ions follow a strain or a field, and directions in which it slides are pinned. That can leave one cell's modulus a fifth too high. The moduli are Voigt's averages, an upper bound. Neighbours are counted within 0.4 Å of the sum of their covalent radii but not across four-membered rings, and their means are over the atoms other than hydrogen. The mean bond length averages each kind of bond's median, and leaves out bonds to hydrogen. The formation energy is from the elements' crystals and molecules, whose runs had their own cutoff and k-meshes, with no correction. The electrons' responses are plain r²SCAN's. The spectrum is of independent electrons on a finer mesh, with the empty bands raised by HSE06's shift. The index is at 633 nm, from ε∞ in a finite field, with that spectrum's dispersion. A defect's absorption can pull a cell's index below √ε∞.", "check_against_measurements": {"summary": "Against measurements on deposited films, at their measured densities, this method's mean error, and its root-mean-square error in a change, were: Young's modulus 15% high and 31% (9 cases, and 4 with no value); index 31% high and 76% (10 cases, and 7 with no value); dielectric constant κ 4% low and 23% (13 cases, and 1 with no value). Over amorphous materials of all sorts, they were 1% high and 2% for 50 bond lengths, and 1% high and 13% for 53 coordination numbers. The index did no better than predicting no change. No formation energy or thermal conductivity was compared.", "properties": {"Young's modulus": {"bar": "missed, with an error in a change of 31%, against a bar of 22% and 143% for predicting no change", "least_change_taken_as_resolved": "37%"}, "dielectric constant κ": {"bar": "missed, with an error in a change of 23%, against a bar of 15% and 40% for predicting no change", "least_change_taken_as_resolved": "27%"}, "mean bond length": {"bar": "missed, with an error in a change of 2.7% among films, against a bar of 2% and 22% for predicting no change", "least_change_taken_as_resolved": "4%"}, "mean coordination number": {"bar": "missed, with an error in a change of 13% (15% among films), against a bar of 10% and 69% for predicting no change", "least_change_taken_as_resolved": "17%"}}, "failed": {"refractive index": "an error in a change of 76%, against a bar of 3.5% and 18% for predicting no change"}}, "density_g_per_cm3": {"mean": 2.292, "standard_error": 0.0, "cells": 6}, "youngs_modulus_gpa": {"mean": 192.262, "standard_error": 5.265, "cells": 6}, "mean_coordination": {"mean": 4.803, "standard_error": 0.049, "cells": 6}, "mean_bond_length_angstrom": {"mean": 1.879, "standard_error": 0.005, "cells": 6}, "formation_energy_ev_per_atom": {"mean": 0.129, "standard_error": 0.009, "cells": 6}, "pressure_gpa": {"mean": -5.173, "standard_error": 0.761, "cells": 6}, "reuss_lower_bound_on_youngs_modulus_gpa": 184.048, "neighbours": {"B": {"B": {"number": 3.97, "median_distance_angstrom": 1.787}, "N": {"number": 0.214, "median_distance_angstrom": 1.471}, "Si": {"number": 1.0, "median_distance_angstrom": 2.082}}, "N": {"B": {"number": 1.593, "median_distance_angstrom": 1.471}, "Si": {"number": 1.537, "median_distance_angstrom": 1.775}}, "Si": {"B": {"number": 2.792, "median_distance_angstrom": 2.082}, "N": {"number": 0.576, "median_distance_angstrom": 1.775}, "Si": {"number": 1.0, "median_distance_angstrom": 2.381}}}, "notes_on_the_results": {"remarks": ["Cell 1 gave no response to a field. Its ε∞ was very uneven or far too large, as a level in the gap can make it, and is left out.", "Cell 2 gave no response to a field. Its ε∞ was very uneven or far too large, as a level in the gap can make it, and is left out.", "Cell 3 gave no response to a field. Its ε∞ was very uneven or far too large, as a level in the gap can make it, and is left out.", "Cell 4 gave no response to a field. Its gap in r²SCAN is under 0.25 eV, which is too narrow for a finite field.", "HSE06's highest filled and lowest empty levels at Γ, which may be a defect's, lie 0.29, 0.64, 0.44, 0.50 eV apart in the cells. It puts the six levels on each side of the gap 0.43 eV further apart, on average, than r²SCAN does."]}, "run_times": ["melt and quenches on learned NEPs in LAMMPS, and an anneal on PET-MAD-S 1.6, 6 runs (100 atoms): 3,832 to 6,537 s each on 4 vCPUs (AMD EPYC).", "r²SCAN+rVV10 relaxation in VASP, 6 runs (100 atoms): 746 to 1,628 s each on 16 vCPUs (AMD EPYC, Intel Xeon).", "r²SCAN response to a field in VASP, 3 runs (100 atoms): 734 to 915 s each on 16 vCPUs (Intel Xeon).", "r²SCAN+rVV10 force constants in VASP, 3 runs (100 atoms): 358 to 782 s each on 16 vCPUs (AMD EPYC, Intel Xeon).", "r²SCAN+rVV10 elastic constants in VASP, 6 runs (100 atoms): 531 to 1,253 s each on 16 vCPUs (AMD EPYC, Intel Xeon).", "HSE06 levels in VASP, 4 runs (100 atoms): 72 to 93 s each on 16 vCPUs (Intel Xeon).", "r²SCAN optical spectrum in VASP, 4 runs (100 atoms): 286 to 564 s each on 16 vCPUs (AMD EPYC, Intel Xeon).", "r²SCAN response to a field in VASP, with no result: 42 s on 16 vCPUs (Intel Xeon)."]}